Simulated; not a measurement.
{"formula": "Li2ZrO3", "space_group": "C2/c", "property": "relaxed structure and formation energy", "method": {"name": "r²SCAN", "program": "dft", "known_error": "On oxides and halides in our tests, it missed measured formation enthalpies by 0.07 eV per atom and volumes by 1% on average. Its competing phases and elements may have used any of our builds. Put on one zero, their energies agreed within 0.13 meV per atom in nine of ten, but about one magnetic run in fifty ended in another state."}, "notes": ["The hull is built from a list of measured and predicted phases of these elements, in the same method. Most of those were relaxed by a learned potential and then loosely by DFT, which in a few left the potential's cell as it was.", "In our tests the cohesive energies of 22 transition metals missed by 0.4 eV per atom on average, and a compound carries its elements' errors in proportion.", "A label such as Li1 counts that element's sites, in the structure's order.", "The formation energy is relative to bcc Li, ω-Zr (lower in r²SCAN than its usual form) and O₂ molecules.", "The relaxed crystal is itself among the listed phases, one from the Materials Project.", "The gap in r²SCAN is typically 20 to 30% too narrow, by our tests."], "caution": "Some of these results are doubtful; see the notes after them.", "structure": {"cell": {"a": 5.371, "b": 9.034, "c": 5.397, "beta": 112.03}, "sites": [["Li", "4e", 0, 0.2413, 0.25], ["Li", "4e", 0, 0.925, 0.25], ["Zr", "4e", 0, 0.5913, 0.25], ["O", "4c", 0.25, 0.25, 0], ["O", "8f", 0.2309, 0.4243, 0.5127]], "relaxed_in": "r²SCAN", "before_relaxation": {"source": "a calculated one from the Materials Project", "space_group": "C2/c", "cell": {"a": 5.349, "b": 9.029, "c": 5.385, "beta": 111.78}, "sites": [["Li", "4e", 0, 0.2403, 0.25], ["Li", "4e", 0, 0.9242, 0.25], ["Zr", "4e", 0, 0.5913, 0.25], ["O", "4c", 0.25, 0.25, 0], ["O", "8f", 0.2321, 0.4241, 0.5117]]}}, "values": {"formation_energy_eV_per_atom": -2.957, "energy_above_hull_meV_per_atom": 0, "cohesive_energy_eV_per_atom": 5.85, "band_gap_eV": 4.47, "gap_is_direct": false, "least_direct_gap_eV": 4.49, "density_g_per_cm3": 4.19, "volume_Å3_per_atom": 10.11, "magnetic_order": "none", "dimensions_of_bonding": 3, "is_polar": false, "nearest_neighbours_Å": {"Li–O": 2.05, "Zr–O": 2.08}, "neighbours": {"Li1": "6 O (2 at 2.14 and 4 at 2.23 Å) [LiO₆ octahedron, angles 84 to 95°]", "Li2": "6 O (2 at 2.05, 2 at 2.18 and 2 at 2.37 Å) [LiO₆ octahedron, uneven bonds, angles 86 to 97°]", "Zr": "6 O (2 at 2.08, 2 at 2.10 and 2 at 2.12 Å) [ZrO₆ octahedron, angles 83 to 93°]", "O1": "2 Zr at 2.08 Å and 4 Li (2 at 2.18 and 2 at 2.23 Å)", "O2": "4 Li at 2.05 to 2.37 Å and 2 Zr at 2.10 and 2.12 Å"}, "shortest_distances_of_other_pairs_Å": {"Li–Li": 2.86, "Li–Zr": 3.01, "Zr–Zr": 3.16}, "lowest_mixture_of_other_formulas": [{"formula": "Li6Zr2O7", "space_group": "C2/c", "share_of_atoms": 0.833, "formation_energy_eV_per_atom": -2.779, "structure_is_from": "the Materials Project"}, {"formula": "ZrO2", "space_group": "P2_1/c", "share_of_atoms": 0.167, "formation_energy_eV_per_atom": -3.742, "structure_is_from": "the Materials Project"}], "energy_above_that_mixture_meV_per_atom": -18}, "measured": ["The measured enthalpy of formation is −3.069 eV per atom, at 298 K, by solution calorimetry, taken here to be of the form with space group C2/c (Samui et al., Journal of Chemical Thermodynamics, 2021).", "A measured enthalpy of formation is usually for about 298 K, and from the elements in their standard states. It includes zero-point motion and the heat that the compound and its elements take up from 0 K, which a calculated formation energy leaves out.", "Measured: density 4.15 g/cm³.", "Measured: density 4150 kg/m³ (298 K, theoretical density).", "Measured: formation enthalpy -1762 kJ/mol (298 K, Kubaschewski's thermochemical tables).", "Measured: smallest direct gap 5.5 eV (powder, UV-vis diffuse reflectance)."], "notes_on_the_results": {"notes": ["A learned potential took the relaxation's first steps, and DFT finished it. Its relaxation looked for no distortion of lower symmetry, except any that an order of spins or orbitals brings. A separate calculation of its harmonic phonons, in the same method, gave an imaginary mode. That may mean that the crystal would distort at 0 K. These values are for the structure as given.", "Through its 6 O, each Li shares edges with 7 Li and 5 Zr, and corners with 4 Li (Li–O–Li 170 to 180°) and 2 Zr. Through its 6 O, Zr shares edges with 10 Li and 2 Zr, and corners with 4 Li and 2 Zr (Zr–O–Zr 180°).", "Another structure of this formula, one built by analogy with a form of Li₂HfO₃, in space group C2/m, lies 1 meV per atom below the crystal, which counts as a tie, and its volume is about 6% larger.", "No moments survive from a start with parallel spins.", "The band gap is indirect, from Γ to the zone-boundary point k = (0, 1, 0). The least direct gap lies at the zone-boundary point k = (0, 1, 0). Here k is in the reciprocal axes of the conventional cell."]}, "run_times": {"relaxation_and_ground_state": ["r²SCAN single point, 2 runs (12 atoms): 10 s (84 k-points, spin-polarised) and 14 s (288 k-points) on 4 vCPUs (AMD EPYC).", "r²SCAN relaxation (12 atoms, 84 k-points, 6 steps): 11 s on 4 vCPUs (AMD EPYC).", "r²SCAN single point with band energies (12 atoms, 84 k-points, bands at 150 k-points): 5 s on 16 vCPUs (AMD EPYC).", "r²SCAN single point with band energies (12 atoms, 84 k-points, bands at 10 k-points): 8 s on 4 vCPUs (AMD EPYC).", "Together these used 4.2 vCPU-minutes."]}}